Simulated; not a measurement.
{"formula": "InSb", "space_group": "P6_3mc", "property": "point defect", "of": {"defect": "C on Sb's site"}, "method": {"name": "HSE06 supercell at one k-point, with the atoms held where r²SCAN+rVV10 left them after a search in PBEsol, and corrected for its size", "program": "VASP 6.6.1, with our DFT code for the band gap and the permittivities, and pydefect 0.10.1 for the correction", "known_error": "Only two deep acceptors' levels were checked, which were 0.06 and 0.13 eV deeper than measured."}, "notes": ["Charges from +1 to −1 were calculated, in a supercell of 48 atoms whose images lie 11.9 Å apart. There, at one mean-value k-point, away from Γ, VASP relaxed eight defect structures with PBEsol, and then, with r²SCAN+rVV10, the best at each charge that the defect held. A relaxation stops, often at its first step in the second functional, once it is predicted to gain under 4 meV more in the first or 8 meV in the second, and that gain is counted. One that runs out of steps may have up to 50 meV left. The size correction (after Kumagai and Oba) uses a static permittivity of 14.0 to 15.3 by axis, from our DFT code's perturbation theory with r²SCAN. That functional gives this crystal a direct gap of only 0.14 eV, so the permittivity is a rough one, from a coarse k-mesh that avoids the points of high symmetry.", "Only the nearest neighbours are listed, so longer bonds may be left out.", "A shallow level's depth isn't the hybrid's own, since the model takes its mass and permittivity from the study in r²SCAN.", "The remaining notes are on the crystal's structure and ground state.", "A real form can lie above another if it is made at high pressure or temperature. DFT can also misrank two forms, as r²SCAN puts rutile above anatase, and hcp Co above bcc.", "With spin–orbit coupling a gap in r²SCAN+rVV10 is usually too narrow, so it needn't be nearer the real one than the gap without."], "caution": "Some of these results are doubtful; see the notes after them.", "structure": {"cell": {"a": 4.597, "c": 7.575}, "sites": [["In", "2b", "1/3", "2/3", 0], ["Sb", "2b", "1/3", "2/3", 0.3737]], "relaxed_in": "r²SCAN+rVV10", "starting_structure": "a calculated one from the Materials Project"}, "values": {"host_band_gap_eV": 0.37, "stable_charges": [0, -1], "transition_levels": [{"charges": "0/-1", "above_valence_band_eV": 0.03, "below_conduction_band_eV": 0.34, "kind": "shallow acceptor"}]}, "ground_state": {"method": "r²SCAN+rVV10", "program": "our DFT code", "energy_above_hull_meV_per_atom": 9, "magnetic_order": "none"}, "notes_on_the_results": {"notes": ["VASP then ran HSE06 on two of the defect's structures and on the perfect cell, with the atoms held. Those are the states that were stable in r²SCAN or might become so, and the hybrid hasn't tested any other charge. The valence-band top is the perfect cell's highest level, moved by r²SCAN's step from its k-point to the true top, and the gap of 0.4 eV is HSE06's by our DFT code. Spin–orbit coupling is left out, and may narrow that gap by up to a few tenths of an eV.", "As the Fermi level rises through the gap, the defect's charge goes from 0 to −1. (0/−1) is shallow: no deeper state of its hole was found, and a hydrogen-like model with a calculated band mass of 0.44 free-electron masses binds it by roughly 0.029 eV. No positive state was found to be stable in the gap.", "Counting from the valence-band top, the study from r²SCAN+rVV10's energies, in the same gap, has (0/−1) shallow, about 0.029 eV from the valence-band top by a hydrogen-like model.", "At a charge of −1, it has 4 In at 2.27 Å, where Sb had 4 In at 2.82 Å.", "In HSE06 some of the charge is in a band at a charge of 0, so that state is left out.", "These further numbers aren't settled. A state at a charge of 0 isn't counted, since some of the charge is in a band. If it is counted, then by HSE06's own states, at 0 and −1, (0/−1) lies 0.09 eV inside the valence band. The energy of so spread a hole depends on the cell. At its one k-point, the perfect crystal's highest filled level lies 0.33 eV below the valence-band top, and the hole gains up to 0.08 eV by exchange with itself.", "The remaining notes are on the crystal's structure and ground state.", "The crystal lies 9 meV per atom above another structure of this formula, a measured one (COD 9008853) in space group F-43m.", "In r²SCAN+rVV10, a gap as narrow as this crystal's is often half the real one, or less."]}, "run_times": {"this_property": ["Our DFT code, r²SCAN single point, 2 runs (4 atoms): 12 s (75 k-points) and 14 s (320 k-points) on 4 vCPUs (Intel Xeon).", "Our DFT code, r²SCAN single point with band energies, 3 runs (4 atoms, 196 k-points): from 5 s (bands at 4 k-points) to 25 s (bands at 90 k-points) on 4 vCPUs, summing to 43 s.", "Our DFT code, HSE06 single point (4 atoms, 144 k-points): 15 s on 16 vCPUs (AMD EPYC).", "Our DFT code, HSE06 single point with band energies, 2 runs (4 atoms, 144 k-points, bands at 3 k-points): 29 to 39 s each on 16 vCPUs.", "Our DFT code, r²SCAN DFPT permittivity and Born charges with their ground state (4 atoms, 75 k-points): 98 s on 4 vCPUs (AMD EPYC).", "Our DFT code, r²SCAN DFPT Γ-point phonons with their ground state (4 atoms, 75 k-points): 3.7 min on 4 vCPUs (AMD EPYC).", "pydefect, finite-size charge corrections, 8 runs: 2 to 3 s each on 4 vCPUs, summing to 20 s.", "Its runs, timed or not, include those on the perfect crystal, and the semilocal search for the defect's structures."]}}